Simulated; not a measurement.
{"formula": "Li2ScReN4", "space_group": "I2_12_12_1", "property": "refractive index and optical absorption", "method": {"name": "r²SCAN by independent particles, moved to HSE06's gap, without excitons, local fields, phonons or spin–orbit coupling", "program": "dft", "known_error": "In our tests on 54 crystals with direct gaps over 1.2 eV, it missed the refractive index measured below the gap by 3% on average, while Abbe numbers were about a quarter too high, and absorption near the edge was often only half the measured."}, "notes": ["If p, d or f levels of Re form a band edge, spin–orbit coupling mixes them, which can brighten a weak or forbidden transition, though not one that parity forbids, and can shrink the spread between polarisations.", "The onsets share the error of HSE06's gap. In our tests on 150 semiconductors to which it gave 1 to 4 eV, HSE06 missed the measured gap by 0.3 eV on average, and was up to about 1 eV too narrow in ionic ones.", "The remaining notes are on the crystal's structure and ground state.", "The gap in r²SCAN is typically 20 to 30% too narrow, by our tests."], "structure": {"cell": {"a": 6.732, "b": 7.651, "c": 8.055}, "sites": [["Li", "4b", 0.25, 0.0698, 0], ["Li", "4c", 0, 0.25, 0.3212], ["Sc", "4c", 0, 0.25, 0.6903], ["Re", "4b", 0.25, 0.4191, 0], ["N", "8d", 0.024, 0.4513, 0.5166], ["N", "8d", 0.2396, 0.2719, 0.1744]], "relaxed_in": "r²SCAN", "starting_structure": "a calculated one from the Alexandria database"}, "values": {"refractive_index_at_long_wavelengths": 2.41, "electronic_permittivity": 5.8, "refractive_index_at_589_nm": 2.55, "refractive_index_at_589_nm_by_polarisation": {"along a": 2.48, "along b": 2.58, "along c": 2.6}, "birefringence_at_long_wavelengths": 0.093, "birefringence_at_589_nm": 0.119, "abbe_number": 13, "onset_of_direct_absorption_at_1_per_μm_eV": 3.43, "onset_above_band_gap_eV": 0.26, "onset_of_direct_absorption_at_10_per_μm_eV": 3.77, "direct_absorption_at_589_nm_per_μm": 0, "efficiency_of_an_ideal_solar_cell_0.5_μm_thick_by_direct_absorption_percent": 1.6}, "ground_state": {"method": "r²SCAN", "program": "dft", "energy_above_hull_meV_per_atom": 112, "magnetic_order": "none"}, "notes_on_the_results": {"notes": ["Every transition is moved up by 0.71 eV, which makes the least direct gap 3.33 eV, as in HSE06. The band gap in HSE06 is 3.17 eV, and without phonons nothing is absorbed between the two.", "The transition across r²SCAN's least direct gap, at Γ, is weak: its Kane energy 2|p|²/m is 0.20 eV, as a mean over polarisations (0.61 along a, 0.00 along b and 0.00 along c). The first transition at that point whose mean Kane energy is 1 eV or more lies 0.92 eV higher.", "Some polarisation reaches 1 per μm at 3.35 eV, and at 3.72 eV all of them do, a spread of 0.38 eV. By axis, it is first reached at 3.35 eV along a, 3.72 eV along b and 3.46 eV along c.", "Up to 10 eV, the mean ε₂, smoothed by 0.1 eV, has peaks of 11 at 4.4 eV and 7.1 at 7.8 eV.", "Sunlight (AM1.5G) offers 1.1 mA/cm² above the band gap of 3.17 eV, of which a film 500 nm thick on a mirror, with no reflection at its front, absorbs 0.6 by direct transitions. With only the radiative loss of a perfect absorber with that gap, a film's efficiency would be 1.6%."]}, "run_times": {"this_property": ["HSE06 single point with band energies (16 atoms, 45 k-points, bands at 5 k-points): 25 s on 16 vCPUs (Intel Xeon).", "r²SCAN single point with independent-particle optics (16 atoms, 96 k-points, 48-point k-mesh for the optics, 118 bands, k·p interpolation between the k-points): 1.7 min on 4 vCPUs (Intel Xeon).", "r²SCAN single point with independent-particle optics (16 atoms, 96 k-points, 1 k-point for the optics, 45 empty bands): 39 s on 4 vCPUs (Intel Xeon).", "Together these used 16 vCPU-minutes."]}}